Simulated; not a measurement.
{"series": "W adatoms on faces of Ta", "what_changes": "the face", "about": "These values are gathered from the members' own records, and the series may have further members that aren't given here. A pair of members is compared in the methods that have both. The methods disagree on it if two put it in opposite orders, each by more than any stated margin, and it's otherwise too close to tell if one is within that margin. Signs are counted likewise. A percentage is null where the mean size is within the margin. Agreement between methods doesn't show that they're right.", "quantities": [{"quantity": "barrier for hopping, in the easiest direction, in eV", "methods_and_checks": ["Plane-wave PAW in the DFT code. Sites and paths were searched on a learned potential that was corrected to each member's first method, and were converged in every semilocal one, while any hybrid's values are single points. A barrier for hopping is the highest saddle on the lowest route that was found from the adatom's lowest site to a copy of it, less that site's energy. On flat faces, mostly of metals, r²SCAN+rVV10's barriers have a median error of 26% against 87 measurements, which misses our mark of 20%."], "members": [{"member": "Ta(100)", "r²SCAN+rVV10": 1.5, "PBEsol": 1.585, "RPBE": 1.555}, {"member": "Ta(110)", "r²SCAN+rVV10": 0.787, "PBEsol": 0.786, "RPBE": 0.766}], "agreement": {"margin": 0.02, "all methods": {"on_each_member's_sign": {"agree": 2, "disagree": 0}, "on_each_pair's_order": {"agree": 1, "disagree": 0}}, "PBEsol against r²SCAN+rVV10": {"on_each_member's_sign": {"agree": 2, "disagree": 0}, "on_each_pair's_order": {"agree": 1, "disagree": 0}, "mean_difference": 0.042, "mean_absolute_difference_as_percent_of_the_mean_size": 3.8, "mean_absolute_difference_in_changes_between_members_as_percent_of_their_mean_size": 12.1}, "RPBE against r²SCAN+rVV10": {"on_each_member's_sign": {"agree": 2, "disagree": 0}, "on_each_pair's_order": {"agree": 1, "disagree": 0}, "mean_difference": 0.017, "mean_absolute_difference_as_percent_of_the_mean_size": 3.3, "mean_absolute_difference_in_changes_between_members_as_percent_of_their_mean_size": 10.7}}}, {"quantity": "adsorption energy, in eV", "methods_and_checks": ["Plane-wave PAW in the DFT code. Sites and paths were searched on a learned potential that was corrected to each member's first method, and were converged in every semilocal one, while any hybrid's values are single points. An adsorption energy is from the clean slab and the free atom, and is negative where the atom binds. Against 26 measured adsorption energies of metal atoms, nearly all on metals, r²SCAN+rVV10's median error is 26% (0.53 eV; always guessing the measured median gives 15%), and it binds too strongly in 21. That misses our mark of 10%."], "members": [{"member": "Ta(100)", "r²SCAN+rVV10": -7.321, "PBEsol": -8.252, "RPBE": -6.867}, {"member": "Ta(110)", "r²SCAN+rVV10": -6.522, "PBEsol": -7.301, "RPBE": -6.113}], "agreement": {"margin": 0.02, "all methods": {"on_each_member's_sign": {"agree": 2, "disagree": 0}, "on_each_pair's_order": {"agree": 1, "disagree": 0}}, "PBEsol against r²SCAN+rVV10": {"on_each_member's_sign": {"agree": 2, "disagree": 0}, "on_each_pair's_order": {"agree": 1, "disagree": 0}, "mean_difference": -0.855, "mean_absolute_difference_as_percent_of_the_mean_size": 12.4, "mean_absolute_difference_in_changes_between_members_as_percent_of_their_mean_size": 19.0}, "RPBE against r²SCAN+rVV10": {"on_each_member's_sign": {"agree": 2, "disagree": 0}, "on_each_pair's_order": {"agree": 1, "disagree": 0}, "mean_difference": 0.431, "mean_absolute_difference_as_percent_of_the_mean_size": 6.2, "mean_absolute_difference_in_changes_between_members_as_percent_of_their_mean_size": 5.6}}}]}